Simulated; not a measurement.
{"formula": "Rb2VCl5", "space_group": "Fmm2", "property": "magnetocrystalline anisotropy and orbital moments", "method": {"name": "r²SCAN with spin–orbit coupling, in the projected form, by second variation", "program": "dft", "known_error": "Our tests hardly cover such a crystal, and so don't give its error. r²SCAN has no unique form for spins that can tilt. On 60 random magnets with small cells, in the DFT code but with older PAW data and coarser k-meshes, the spin–orbit part in its multicollinear form, which we trust less, differed from the projected form's by a median of 21%, and had the other sign for 6. In the projected form, second variation came within 10% of self-consistent runs for 56 of the 58 of those that had both."}, "notes": ["In the calculated order, spins are opposed in all of the V–V pairs at 6.81 Å and in none at 6.96 Å. The real crystal's pattern can be another.", "Spin–orbit coupling is added to the collinear state by second variation. In r²SCAN the spin moments within atomic spheres are V ±1.65 μB. This calculation leaves out the U, so its moments and gap differ from the ground state's. Without spin–orbit coupling, and on a rough k-mesh, the gap is about 1.1 eV.", "The anisotropy is for 0 K, and includes the dipolar energy. We haven't tested the orbital moments against measurements.", "An element's sites are numbered as they come in the structure.", "The remaining notes are on the crystal's structure and ground state.", "In our tests on five chlorides and bromides, the gap in r²SCAN with a U was up to 1.5 eV too narrow.", "r²SCAN+U+rVV10 can choose the wrong magnetic order, or give one to a crystal that really has none."], "caution": "Some of these results are doubtful; see the notes after them.", "values": {"anisotropy_constant_MJ_per_m3": 0.018, "anisotropy_energy_meV_per_magnetic_atom": 0.027, "easy_axis": "c", "hard_axis": "b", "direction_is_clear_of_the_known_error": false, "orbital_moments_μB": {"spins along c": {"V": -0.033, "Cl1": 0.002}, "spins along a": {"V": -0.034, "Cl1": -0.001}}}, "structure": {"cell": {"a": 10.192, "b": 10.597, "c": 9.04}, "sites": [["Rb", "8b", 0.25, 0.25, 0], ["V", "4a", 0, 0, 0.2107], ["Cl", "4a", 0, 0, 0.9664], ["Cl", "8c", 0, 0.2268, 0.2378], ["Cl", "8d", 0.2167, 0, 0.2811]], "relaxed_in": "r²SCAN+U+rVV10 (U = 1 eV on V)", "starting_structure": "a calculated one from the Alexandria database"}, "ground_state": {"method": "r²SCAN+U+rVV10", "program": "dft", "energy_above_hull_meV_per_atom": 69, "magnetic_order": "antiferromagnetic"}, "notes_on_the_results": {"notes": ["These values may be far off, even in sign, since it is an insulator whose V has 2 of one spin's d orbitals, and none of the other's, over 80% full.", "The easiest direction comes out as c. Spins along a cost 0.0270 meV per magnetic atom more, and along b, the hardest, 0.1997. The barrier between the first two is K = 0.0178 MJ/m³. K is less than semilocal functionals usually miss by in an insulator, so which direction is easier isn't settled.", "In meV per magnetic atom, the energy along a less that along c is made of +0.0239 from spin–orbit coupling in second variation and +0.0032 from the dipolar fields between the atoms (without a sample's shape). Half the change in each element's spin–orbit energy is Rb +0.0006, V +0.0056, Cl +0.0174. That splits what two elements cause together equally between them, and would add up to the first part if second order were exact.", "Orbital moments are means over a site's atoms, projected on orthogonalised (Löwdin) atomic orbitals, in second variation, and positive where parallel to the atom's spin.", "The dipolar part is summed over the spin density of the run without spin–orbit coupling. It leaves out each atom's field on itself, taking an atom to be all the points that lie nearest to it. With touching spheres as the atoms, it would be +0.0033 meV per magnetic atom, in place of +0.0032.", "In its projected form, r²SCAN sees the spin density only along the direction that is being tested, so a tilt of the spins away from that direction has no exchange field.", "The finest k-mesh has 256 points, with a smearing of 0.05 eV. The directions are compared by their free energies at that smearing. The PAW data and the cutoff, of 429 eV, are the defaults of the DFT code.", "The remaining notes are on the crystal's structure and ground state.", "The crystal's relaxation moved far from the starting structure."]}, "run_times": {"this_property": ["r²SCAN single point (16 atoms, 32 k-points, spin-polarised): 13 s on 4 vCPUs (Intel Xeon).", "NumPy and SciPy, dipolar sum over the spin density: 9 s on 4 vCPUs (Intel Xeon).", "r²SCAN single point with force-theorem magnetic anisotropy, continued from the converged state, 2 runs (16 atoms, 32 k-points, spin-polarised): 44 s and 2.2 min (256-point k-mesh for the non-self-consistent bands) on 4 vCPUs (Intel Xeon).", "Together these used 13 vCPU-minutes."]}}